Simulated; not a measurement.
{"material": "amorphous Hf₉₄Mg₆ oxide", "nominal_atomic_percent": {"Hf": 31.97, "Mg": 2.04, "O": 65.99}, "how_its_cells_were_made": "The learned potential PET-MAD-S 1.6 cooled 6 melts of about 100 atoms (starting temperature 4200 to 4500 K) at 93 to 300 K/ps, with its pressure corrected to DFT's, to 45% of their starting temperature, and then to 300 K in a few ps. VASP, in r²SCAN+rVV10 without spin, then relaxed each glass's atoms and volume at 0 K. Springs kept the hot anions from pairing. So fast a quench leaves more disorder than a real glass has, and the composition may really crystallise or unmix.", "cell": "Number 1 of 6. One cell's values scatter about the glass's.", "atoms_in_the_cell": {"Hf": 32, "Mg": 2, "O": 66}, "structure": {"method": "A learned potential's quench, last relaxed in r²SCAN+rVV10 by our DFT code.", "cubic_cell_side_angstrom": 10.63, "positions_angstrom": {"Hf": [[3.72, 0.98, 6.1], [6.56, 6.21, 9.77], [8.41, 5.48, 6.19], [3.14, 4.2, 6.73], [5.42, 6.9, 6.61], [3.82, 4.04, 9.78], [9.47, 3.89, 9.61], [5.93, 6.82, 3.34], [8.59, 2.16, 4.62], [8.69, 7.3, 1.0], [1.16, 1.52, 9.4], [6.44, 2.65, 7.39], [9.79, 0.57, 7.17], [3.26, 5.09, 2.27], [3.42, 8.9, 4.11], [3.23, 7.36, 8.95], [1.35, 9.74, 1.15], [1.07, 6.54, 0.58], [1.7, 9.19, 6.81], [6.7, 2.65, 0.29], [4.57, 8.58, 1.06], [4.49, 0.15, 9.27], [1.4, 2.33, 4.01], [9.76, 9.27, 4.04], [0.84, 6.18, 4.35], [9.89, 1.7, 1.49], [3.73, 1.34, 1.56], [7.09, 10.5, 2.44], [0.5, 5.93, 7.77], [5.52, 2.91, 3.82], [8.92, 4.67, 2.71], [6.61, 10.17, 5.8]], "Mg": [[8.28, 8.14, 7.91], [8.78, 9.92, 10.28]], "O": [[6.74, 1.18, 4.12], [10.56, 0.22, 0.17], [4.88, 6.28, 8.65], [7.55, 2.88, 9.08], [1.92, 7.8, 5.03], [5.07, 4.83, 3.12], [5.25, 10.5, 0.73], [1.38, 5.22, 6.11], [10.07, 5.78, 1.51], [10.12, 2.14, 8.42], [8.56, 3.32, 1.03], [4.3, 5.39, 5.82], [3.96, 7.19, 2.63], [6.85, 6.25, 5.11], [9.67, 7.01, 6.84], [5.68, 2.02, 1.98], [0.27, 2.85, 0.08], [2.54, 2.77, 8.75], [3.6, 1.97, 3.53], [3.26, 9.88, 2.27], [1.66, 6.38, 2.49], [7.17, 6.18, 7.72], [2.35, 10.37, 5.22], [4.95, 7.83, 4.85], [7.91, 0.87, 0.71], [10.55, 8.17, 0.49], [2.5, 8.19, 0.28], [7.94, 1.07, 6.33], [8.31, 5.46, 10.29], [0.74, 9.43, 2.92], [0.33, 5.39, 9.73], [10.43, 1.71, 5.34], [2.59, 5.35, 8.36], [9.94, 7.37, 3.9], [7.74, 9.41, 4.39], [3.02, 5.69, 0.26], [2.7, 0.45, 10.5], [3.58, 8.04, 7.13], [10.42, 9.6, 5.92], [9.67, 4.97, 4.6], [4.61, 8.8, 9.6], [8.44, 9.12, 1.78], [10.17, 2.97, 3.11], [4.87, 3.73, 7.99], [2.36, 2.48, 5.87], [5.74, 4.44, 10.59], [5.57, 0.77, 7.55], [9.05, 0.65, 3.14], [3.2, 10.54, 7.73], [5.04, 2.58, 5.74], [4.79, 10.32, 4.99], [1.97, 4.24, 3.66], [1.29, 7.77, 8.32], [1.38, 1.29, 2.19], [7.66, 3.55, 6.09], [7.9, 7.97, 9.88], [8.75, 10.02, 8.33], [3.3, 3.33, 1.1], [5.93, 7.09, 0.84], [7.47, 3.53, 3.5], [9.58, 4.6, 7.71], [4.89, 2.01, 10.07], [5.85, 8.91, 2.68], [0.86, 10.59, 8.09], [6.58, 8.63, 6.98], [7.73, 6.28, 2.52]]}}, "density": {"method": "The volume that VASP's r²SCAN+rVV10 gave after the learned potential's quench.", "known_error": "It was 4% from the measured density (root mean square) in 45 oxide glasses and dense films.", "g_per_cm3": 9.42}, "thermal_conductivity": {"method": "Calculated by the harmonic theory of Allen and Feldman, in r²SCAN+rVV10 without spin, by our plane-wave PAW DFT code. That relaxed the cell's atoms again at its volume, to 0.003 eV/Å, and found its force constants by perturbation theory, at 500 eV and Γ. They were interpolated to 4×4×4 wavevectors, with the long-ranged forces of the Born charges. A mode's diffusivity sums its couplings to the others by the heat flux, and we gave that sum's delta function a Gaussian's standard deviation of 1.1 meV, which is four spacings of the lower half of the modes. The modes have Bose–Einstein statistics, and the structure is frozen at every temperature. Anharmonicity, the long free paths of sound waves, any electrons' heat and a film's interfaces are left out.", "known_error": "It usually reads low, and it failed its check on films. For about 55 bulk oxide glasses at room temperature, it gave a median 0.8 of the measured value, and 0.65 to 1.1 for eight in ten. About a quarter of those were measured as diffusivities, which we multiplied by our own heat capacities. For 19 oxide and nitride films the median was 0.8 too, but that range was 0.5 to 1.6, and it predicted the changes between one laboratory's films no better than assuming none. In–Zn and In–Ga–Zn oxides read 0.45 to 0.75, and no oxide of Hf or Zr could be checked. Other temperatures are nearly unchecked, and the cold values can be much lower still, as Si₃N₄'s was at 100 K.", "at_300_k_w_per_m_k": 0.884, "along_x_y_and_z_at_300_k_w_per_m_k": [0.912, 0.878, 0.863], "by_temperature_w_per_m_k": {"100 K": 0.432, "150 K": 0.599, "200 K": 0.726, "250 K": 0.818, "300 K": 0.884, "400 K": 0.967, "500 K": 1.01, "600 K": 1.04}}, "dielectric_response": {"method": "Perturbation theory in r²SCAN+rVV10 by our DFT code, on a shifted 2×2×2 mesh, with the ions' part from the harmonic modes at Γ. One soft mode can dominate that part in a cell.", "known_error": "These weren't themselves checked against measurements. In 356 oxide cells both constants were a median 2% above those of a method in VASP, whose static constant erred by about 25% against measured oxides. That one was 1.6 to 1.8 times too high for five of nine films with much La or Zr, and only 0.4 to 0.6 of the four highest measured constants, those of Nb₂O₅, SrTa₂O₆, LaLuO₃ and a bismuth borate.", "electronic_dielectric_constant": 4.4, "static_dielectric_constant": 19.3, "mean_born_charges_e": {"Hf": 5.03, "Mg": 2.22, "O": -2.5}}, "notes_on_the_results": {"remarks": ["1 of the 6 melts showed Bragg peaks at first, and ended amorphous only when cooled again, faster."]}, "run_times": ["r²SCAN+rVV10 relaxation, perturbation theory with a field and Allen–Feldman sums in our DFT code (100 atoms): 623 s on 16 vCPUs (AMD EPYC)."]}